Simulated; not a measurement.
{"formula": "Y10Ga3Sb3", "space_group": "P-62m", "property": "orbital make-up of the electronic states", "method": {"name": "r²SCAN, with Löwdin's projections of the states", "program": "our DFT code", "known_error": "In our tests on 61 crystals, our DFT code and VASP agreed within 0.05 eV on a centre and 1 point on a share nine times in ten, but another choice of orbitals often changes a share by 10 to 60% of itself, and typically moves a centre by 0.1 eV, or by 0.3 for an early metal's d and 0.7 for a metal's p."}, "notes": ["Our DFT code projects the states on free atoms' orbitals, made orthogonal by Löwdin's method, and our own script averages over energy, so counts and shares are approximate.", "A shell's centre is the mean energy of the middle 80% of its filled states, over all its element's atoms, and its marks are the means around their 10% and 90% points. Its count includes its share of the bonds, so a formally empty shell has one too.", "Energies are from the Fermi level, and states are counted down to −17 eV. A shell may have gaps between its marks, so its centre is a mean and needn't be a level. Weight in a distant band can pull a mark far out, and the centre too.", "Densities of states are of both spins, and are converged to about 5%, except beside narrow peaks and in dips. Those at the Fermi level are averaged over about 0.1 eV, so beside a steep edge they take in its tail.", "The rest of the states lies in shells that aren't named, such as most elements' outer s, or in no orbital, as between the atoms. Most metals' empty p shells aren't projected on, so their neighbours' counts and shares take in part of that weight.", "The d shell of Y is wide enough to take in part of the neighbours' states, so its weight in the filled states and at the Fermi level can be too high.", "These states are calculated without spin–orbit coupling, which would split Sb 5p."], "caution": "The crystal's structure or ground state is in some doubt; see the notes after the results.", "values": {"filled_shells": {"Y 4d": {"electrons_per_atom": 2.0, "centre_eV": -1.68, "lower_mark_eV": -5.6, "upper_mark_eV": -0.3}, "Ga 4s": {"electrons_per_atom": 1.2, "centre_eV": -5.98, "lower_mark_eV": -6.5, "upper_mark_eV": -3.9}, "Ga 4p": {"electrons_per_atom": 2.6, "centre_eV": -1.33, "lower_mark_eV": -3.5, "upper_mark_eV": -0.5}, "Sb 5s": {"electrons_per_atom": 1.5, "centre_eV": -9.97, "lower_mark_eV": -10.3, "upper_mark_eV": -8.5}, "Sb 5p": {"electrons_per_atom": 3.8, "centre_eV": -3.19, "lower_mark_eV": -4.3, "upper_mark_eV": -1.7}}, "states_at_the_fermi_level_per_eV_per_atom": 0.46, "mean_states_per_eV_per_atom_in_ranges_from_the_fermi_level": {"−1.5 to 0 eV": 0.82, "−0.3 to 0 eV": 0.6, "0 to 0.3 eV": 0.51, "0 to 1.5 eV": 0.8}, "shares_at_the_fermi_level_percent": {"Y 4d": 83, "Ga 4p": 8, "Sb 5p": 2, "the rest": 6}, "states_at_the_fermi_level_per_eV_per_atom_of_its_element": {"Y 4d": 0.61, "Ga 4s": 0.005, "Ga 4p": 0.19, "Sb 5s": 0.007, "Sb 5p": 0.052}}, "structure": {"cell": {"a": 8.756, "c": 6.529}, "sites": [["Y", "3f", 0.2408, 0, 0], ["Y", "3g", 0.7604, 0, 0.5], ["Y", "4h", "1/3", "2/3", 0.2399], ["Ga", "3f", 0.6069, 0, 0], ["Sb", "3g", 0.3967, 0, 0.5]], "relaxed_in": "r²SCAN", "starting_structure": "a calculated one from the Alexandria database"}, "ground_state": {"method": "r²SCAN", "program": "our DFT code", "energy_above_hull_meV_per_atom": 2, "magnetic_order": "ferromagnetic", "kind_of_order_is_decided_in_this_method": false}, "notes_on_the_results": {"notes": ["Within 1.5 eV of the Fermi level the density of states, per eV and atom and averaged over about 0.1 eV, is highest (1.33) at −0.95 eV. It stays above half of that from −1.23 to −0.18 eV. Within 1.5 eV of the Fermi level it is lowest (0.46) at the Fermi level.", "The remaining notes are on the crystal's structure and ground state.", "The magnetic order is undecided, since the lowest states are too close to rank with confidence. DFT often gives a metal weak moments that the real one lacks, so this one's may not be real."]}, "run_times": {"this_property": ["Our DFT code, r²SCAN single point with density of states, 2 runs (16 atoms, 810-point k-mesh for the density of states, spin-polarised): 2.0 min (392 k-points) and 2.9 min (150 k-points) on 16 vCPUs (AMD EPYC)."]}}